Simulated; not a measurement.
{"formula": "TlGaTe2", "space_group": "I4/mcm", "property": "sound speeds, the Debye temperature, and rough estimates of the thermal conductivity", "method": {"name": "Christoffel's equation for sound, starting from the crystal as relaxed in SCAN", "program": "VASP 6.6.1", "run_in": "SCAN", "by_quantity": ["Debye temperature, longitudinal speed of sound, transverse speed of sound: SCAN, from the elastic constants"], "in_general": "The elastic constants, from strained cells in the ground state's own method, give the speeds and the Debye temperature. Cahill's model gives the conductivity of a glass, and Slack's formula a rough one for the crystal, with no scattering calculated and the anharmonicity guessed from Poisson's ratio. In our test on 51 measured crystals, with r²SCAN's elastic constants, Slack's was typically off by a factor of 2.6, either way. The ground state's own program gives the stresses. Our own scripts fit the elastic constants to them, and apply the published formulas."}, "values": {"longitudinal_sound_speed_of_a_polycrystal_in_km/s": 2.53, "shear_sound_speed_of_a_polycrystal_in_km/s": 1.42, "Debye_mean_of_the_sound_speeds_in_km/s": 1.56, "highest_sound_speed_in_any_direction_in_km/s": 3.18, "lowest_sound_speed_in_any_direction_in_km/s": 1.18, "acoustic_impedance_of_a_polycrystal_in_MRayl": 17.8, "Debye_temperature_from_the_elastic_constants_in_K": 147, "least_lattice_thermal_conductivity_at_300_K_by_Cahill's_model_in_W/(m_K)": 0.3, "lattice_thermal_conductivity_at_300_K_by_Slack's_formula_in_W/(m_K)": 1.4}, "structure": {"cell": {"a": 8.536, "c": 6.871}, "sites": [["Tl", "4a", 0, 0, 0.25], ["Ga", "4b", 0, 0.5, 0.25], ["Te", "8h", 0.1675, 0.6675, 0]], "relaxed_in": "SCAN", "starting_structure": "a measured one from the Crystallography Open Database"}, "notes_on_the_results": {"notes": ["Sound, from the elastic constants by VASP's SCAN: in a polycrystal 2.53 km/s lengthwise and 1.42 in shear, from a bulk modulus of 26.2 GPa, a shear modulus of 14.2 GPa and a density of 7.02 g/cm³. Its acoustic impedance is 17.8 MRayl.", "The three waves' speeds in km/s are 2.30, 1.48 and 1.27 along a; 3.18, 1.48 and 1.48 along c. Over all directions they range from 1.18 to 3.18.", "Debye temperature: 147 K, from a mean speed of 1.56 km/s, which is over the single crystal's directions and weights the slowest waves most.", "Cahill's model gives 0.30 W/(m K) at 300 K for the conductivity that its lattice would have as a glass, which is roughly the least that it could have.", "Slack's formula gives 1.4 W/(m K) at 300 K, for 8 atoms in the primitive cell and a Grüneisen parameter of 1.61, which is only guessed from Poisson's ratio, 0.27. No scattering of phonons was calculated."]}, "run_times": {"this_calculation": ["The learned potential PET-OMat, finite-difference Hessian to precondition DFT's relaxation, 5 runs (8 atoms): 8 to 9 s each on 4 vCPUs (AMD EPYC), summing to 41 s.", "VASP, SCAN relaxation in a fixed cell for the elastic constants, 5 runs (8 atoms, 6×6×6 k-mesh): from 6.0 min (2 steps) to 24 min (5 steps) on 16 vCPUs, summing to 94 min.", "Together these used 25 vCPU-hours."]}}